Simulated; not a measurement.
{"material": "amorphous Hf₀.₈Sr₀.₂O₁.₈ on GaN", "family": "amorphous insulators on GaN and silicon carbide", "design": {"channel": "GaN", "host": "Hf", "guest": "Sr", "share": 0.2, "nitrogen": 0}, "what": "one cell of amorphous Hf₀.₈Sr₀.₂O₁.₈", "formula": "Hf28Sr7O63", "method": "Quenched from the melt with the learned potential PET-MAD, which also gave the vibrations, and relaxed with its cell in r²SCAN (our DFT code). The gap with vibrations is from one snapshot, so its difference from the gap at rest is noisy. A gap is at Γ. It passes over one filled level for every 20 anions, and up to as many empty ones that are spread over fewer than ten atoms. The optical permittivity is from r²SCAN in VASP.", "check_against_measurements": {"summary": "Barriers for holes were compared with 18 photoemission values from three groups, mostly of simple oxides on GaN. A change of insulator within one group's values was 0.63 eV off, against 1.03 eV for predicting no change, but among the metal oxides alone it was hardly better than predicting no change. Barriers for electrons failed the same check (1.6 eV off, no better than no change), and oxynitrides, the interface's own dipole and the other properties are unchecked.", "properties": {"barrier for holes": {"bar": "missed, with an error in a change of 0.63 eV, where 0.5 was allowed and predicting no change gives 1.03", "least_change_taken_as_resolved": "0.65 eV"}}, "failed": {"barrier for electrons": "an error in a change of 1.63 eV, against a bar of 0.50 and 1.60 for predicting no change"}}, "known_limit": "Against 12 measured cases on GaN and SiC, ten of this method's conduction edges were within about 0.8 eV, as often high as low. MgO's was about 3 eV too low, and that of an oxide of Al and Ti 1.5 eV too high. So a change in the barrier for electrons between insulators was no better than predicting none.", "caveats": ["By our own rule, a cell is partly crystallised if its cations' strongest Bragg peak is over half a perfect crystal's. Glassy ones have 0.15 to 0.4 of it, and some lie between.", "The hybrid's gaps of these glasses can miss those of real films by about 2 eV either way. Silica's is 9.9 eV against a measured 8.9 (Afanas'ev and Stesmans, 2000), and MgO's barriers on GaN are 2.3 eV for holes and 0.1 for electrons, against a measured 1.2 and 2.8 (Supardan and colleagues, 2019)."], "quench_ps": 13.8, "partly_crystallised": false, "density_g_cm3": 7.629, "optical_permittivity_zz": 3.679, "gap_ev": {"r2scan": 4.501, "hse06": 5.52, "dielectric_dependent_pbe0": 6.467, "dielectric_dependent_pbe0_with_vibrations": 6.248}, "cations": {"Hf": {"anions_around": 5.893, "median_bond_angstrom": 2.076}, "Sr": {"anions_around": 6.429, "median_bond_angstrom": 2.605}}, "largest_force_left_ev_angstrom": 0.012, "structure_from_learned_potential": {"lattice_angstrom": [[11.266, 0.0, 0.0], [0.0, 11.266, 0.0], [0.0, 0.0, 11.266]], "sites_fractional": [["O", 0.5116, 0.8974, 0.3176], ["Hf", 0.2781, 0.956, 0.465], ["Hf", 0.2719, 0.0713, 0.1557], ["Hf", 0.8221, 0.3567, 0.0437], ["O", 0.538, 0.9611, 0.6967], ["O", 0.9664, 0.3222, 0.4521], ["O", 0.3673, 0.8144, 0.5206], ["Hf", 0.3949, 0.8107, 0.2071], ["Hf", 0.0152, 0.4029, 0.3078], ["Sr", 0.8157, 0.1803, 0.3431], ["O", 0.8893, 0.1881, 0.0509], ["O", 0.1053, 0.6215, 0.5379], ["Hf", 0.9759, 0.9201, 0.587], ["Hf", 0.2365, 0.765, 0.9259], ["O", 0.6761, 0.8393, 0.4781], ["O", 0.809, 0.9359, 0.7108], ["O", 0.2556, 0.4573, 0.6858], ["O", 0.5633, 0.5814, 0.4582], ["Hf", 0.009, 0.8923, 0.0613], ["O", 0.1124, 0.9184, 0.476], ["Hf", 0.6967, 0.9882, 0.5823], ["Hf", 0.0129, 0.5839, 0.0406], ["O", 0.7785, 0.166, 0.6291], ["O", 0.4486, 0.7119, 0.87], ["O", 0.4623, 0.2878, 0.5677], ["Sr", 0.9652, 0.2911, 0.6708], ["O", 0.1372, 0.9146, 0.9128], ["O", 0.3422, 0.7163, 0.0657], ["O", 0.5722, 0.2059, 0.7645], ["Hf", 0.9271, 0.6309, 0.5892], ["O", 0.5922, 0.574, 0.0863], ["O", 0.0541, 0.0513, 0.6775], ["Hf", 0.404, 0.8214, 0.7078], ["O", 0.1169, 0.7488, 0.0724], ["O", 0.7556, 0.9837, 0.2451], ["O", 0.2475, 0.7396, 0.7414], ["Hf", 0.8462, 0.8034, 0.828], ["O", 0.1964, 0.4498, 0.333], ["O", 0.3275, 0.4634, 0.0781], ["O", 0.6193, 0.0198, 0.0004], ["O", 0.5629, 0.8098, 0.1098], ["Hf", 0.1508, 0.5855, 0.7106], ["O", 0.8257, 0.5393, 0.0454], ["O", 0.8959, 0.9429, 0.9353], ["O", 0.5309, 0.7152, 0.6337], ["Hf", 0.4331, 0.1184, 0.6581], ["O", 0.8502, 0.9911, 0.4745], ["O", 0.0991, 0.0458, 0.1115], ["Hf", 0.4443, 0.5733, 0.9983], ["O", 0.6844, 0.7866, 0.9154], ["O", 0.3939, 0.6848, 0.3252], ["Sr", 0.1093, 0.7229, 0.3348], ["O", 0.4719, 0.4516, 0.8748], ["O", 0.4325, 0.3767, 0.316], ["O", 0.647, 0.3297, 0.035], ["O", 0.5733, 0.1538, 0.2533], ["O", 0.2638, 0.9172, 0.281], ["O", 0.2967, 0.9764, 0.6564], ["Hf", 0.1843, 0.0466, 0.7959], ["O", 0.3632, 0.913, 0.8694], ["O", 0.0156, 0.3989, 0.0103], ["O", 0.3572, 0.11, 0.4873], ["O", 0.0175, 0.5656, 0.214], ["O", 0.905, 0.7293, 0.9908], ["Hf", 0.4773, 0.218, 0.3871], ["Hf", 0.6152, 0.3473, 0.8616], ["Hf", 0.2837, 0.3544, 0.212], ["Sr", 0.2743, 0.3528, 0.8749], ["O", 0.7952, 0.3272, 0.859], ["Hf", 0.0608, 0.2208, 0.0416], ["Sr", 0.3452, 0.4859, 0.4872], ["O", 0.7955, 0.5465, 0.5084], ["Hf", 0.7256, 0.6897, 0.073], ["O", 0.3245, 0.18, 0.2791], ["Hf", 0.6589, 0.5864, 0.6152], ["O", 0.9258, 0.7697, 0.4681], ["Hf", 0.8198, 0.8448, 0.34], ["O", 0.258, 0.2214, 0.059], ["O", 0.4082, 0.9739, 0.0986], ["Hf", 0.597, 0.0008, 0.1815], ["O", 0.9868, 0.7784, 0.7053], ["O", 0.0971, 0.1895, 0.8692], ["O", 0.7443, 0.71, 0.2472], ["O", 0.8512, 0.3657, 0.227], ["O", 0.9585, 0.8535, 0.2287], ["O", 0.9884, 0.5098, 0.7092], ["Sr", 0.7786, 0.1029, 0.8725], ["O", 0.6529, 0.3092, 0.4212], ["O", 0.1011, 0.2825, 0.2115], ["O", 0.7832, 0.6734, 0.7077], ["Hf", 0.5181, 0.7536, 0.4452], ["Hf", 0.6465, 0.2773, 0.5914], ["Hf", 0.5247, 0.8797, 0.9499], ["O", 0.3182, 0.1678, 0.7794], ["O", 0.6463, 0.4295, 0.692], ["O", 0.1491, 0.6007, 0.9017], ["O", 0.5834, 0.1078, 0.5161], ["Sr", 0.6559, 0.478, 0.2902]]}, "structure_after_r2scan": {"lattice_angstrom": [[11.585, -0.185, 0.105], [-0.185, 11.342, 0.19], [0.105, 0.19, 10.971]], "sites_fractional": [["O", 0.5095, 0.8924, 0.3118], ["Hf", 0.2797, 0.9487, 0.4703], ["Hf", 0.2725, 0.0694, 0.1533], ["Hf", 0.8266, 0.3556, 0.0433], ["O", 0.5423, 0.9503, 0.7178], ["O", 0.9651, 0.3306, 0.4601], ["O", 0.3733, 0.8134, 0.522], ["Hf", 0.3926, 0.8088, 0.2003], ["Hf", 0.0211, 0.4003, 0.3085], ["Sr", 0.8024, 0.1803, 0.3366], ["O", 0.8934, 0.1888, 0.0525], ["O", 0.0978, 0.6325, 0.5378], ["Hf", 0.9719, 0.9267, 0.5788], ["Hf", 0.227, 0.7646, 0.9322], ["O", 0.6723, 0.8443, 0.4775], ["O", 0.8115, 0.9367, 0.7081], ["O", 0.2418, 0.4586, 0.6832], ["O", 0.5708, 0.583, 0.4532], ["Hf", 0.0105, 0.8987, 0.0584], ["O", 0.1146, 0.9191, 0.4777], ["Hf", 0.6975, 0.9885, 0.5843], ["Hf", 0.0027, 0.5866, 0.0459], ["O", 0.7718, 0.1654, 0.6303], ["O", 0.4798, 0.7046, 0.8648], ["O", 0.4628, 0.2785, 0.5716], ["Sr", 0.9618, 0.2981, 0.6768], ["O", 0.1423, 0.9185, 0.9075], ["O", 0.3376, 0.707, 0.0616], ["O", 0.5679, 0.2031, 0.7738], ["Hf", 0.923, 0.6359, 0.591], ["O", 0.593, 0.5735, 0.0914], ["O", 0.0505, 0.0598, 0.6662], ["Hf", 0.4081, 0.807, 0.7119], ["O", 0.1111, 0.7552, 0.0813], ["O", 0.7465, 0.9856, 0.2385], ["O", 0.2567, 0.7234, 0.7492], ["Hf", 0.8521, 0.8053, 0.827], ["O", 0.1976, 0.4445, 0.3308], ["O", 0.3288, 0.4598, 0.0711], ["O", 0.622, 0.0229, 0.9923], ["O", 0.5559, 0.8104, 0.1014], ["Hf", 0.1431, 0.5852, 0.7101], ["O", 0.8213, 0.5395, 0.0515], ["O", 0.9068, 0.9479, 0.9266], ["O", 0.5295, 0.7074, 0.6298], ["Hf", 0.4352, 0.1071, 0.6642], ["O", 0.8465, 0.9976, 0.4687], ["O", 0.1012, 0.0478, 0.1083], ["Hf", 0.452, 0.5748, 0.998], ["O", 0.6947, 0.7928, 0.9154], ["O", 0.3949, 0.6825, 0.3257], ["Sr", 0.098, 0.7373, 0.3306], ["O", 0.4848, 0.4483, 0.8808], ["O", 0.4252, 0.3726, 0.3156], ["O", 0.6556, 0.3246, 0.0442], ["O", 0.5722, 0.1495, 0.256], ["O", 0.2652, 0.9104, 0.2812], ["O", 0.2967, 0.9671, 0.665], ["Hf", 0.1733, 0.0548, 0.7866], ["O", 0.3692, 0.8867, 0.8787], ["O", 0.0115, 0.4036, 0.0158], ["O", 0.3659, 0.0983, 0.4882], ["O", 0.012, 0.5676, 0.2245], ["O", 0.9036, 0.7336, 0.9952], ["Hf", 0.4757, 0.2179, 0.3856], ["Hf", 0.6184, 0.3423, 0.8688], ["Hf", 0.2825, 0.3492, 0.2103], ["Sr", 0.2925, 0.3477, 0.8666], ["O", 0.7951, 0.3278, 0.8563], ["Hf", 0.0616, 0.2239, 0.0427], ["Sr", 0.3472, 0.4888, 0.4787], ["O", 0.7949, 0.5536, 0.506], ["Hf", 0.7231, 0.6906, 0.0714], ["O", 0.3238, 0.1746, 0.2781], ["Hf", 0.6594, 0.5874, 0.6151], ["O", 0.919, 0.7793, 0.4676], ["Hf", 0.8124, 0.8529, 0.3377], ["O", 0.2556, 0.2232, 0.0561], ["O", 0.4085, 0.9815, 0.0998], ["Hf", 0.5909, 0.0026, 0.1758], ["O", 0.9865, 0.7851, 0.7026], ["O", 0.0973, 0.1963, 0.8641], ["O", 0.7411, 0.7169, 0.2468], ["O", 0.8584, 0.3618, 0.2292], ["O", 0.952, 0.8659, 0.228], ["O", 0.9807, 0.5146, 0.7138], ["Sr", 0.7852, 0.1028, 0.8724], ["O", 0.6482, 0.3089, 0.4187], ["O", 0.1018, 0.277, 0.2147], ["O", 0.782, 0.6752, 0.7091], ["Hf", 0.5189, 0.7514, 0.4409], ["Hf", 0.6423, 0.274, 0.5944], ["Hf", 0.537, 0.8805, 0.9319], ["O", 0.3157, 0.1624, 0.7765], ["O", 0.6465, 0.4269, 0.6907], ["O", 0.1274, 0.61, 0.9044], ["O", 0.5818, 0.1033, 0.5262], ["Sr", 0.686, 0.4875, 0.2986]]}, "run_times": ["r²SCAN and HSE06 on the channel's crystal in our DFT code (4 atoms): 11 s on 16 vCPUs (Intel Xeon).", "melt, quench and vibrations of the glass with PET-MAD, 6 runs (98 atoms): 1,876 to 2,606 s each on 4 vCPUs (AMD EPYC).", "r²SCAN relaxation of the glass in our DFT code, 6 runs (98 atoms): 123 to 429 s each on 16 vCPUs (AMD EPYC, Intel Xeon).", "levels of the glass in our DFT code, once with HSE06 and twice with dielectric-dependent PBE0, 6 runs (98 atoms): 647 to 1,351 s each on 16 vCPUs (AMD EPYC, Intel Xeon).", "melt and quench of the insulator on the channel with PET-MAD, 10 runs (275 atoms): 570 to 1,622 s each on 16 vCPUs (AMD EPYC, Intel Xeon).", "r²SCAN relaxation of the stack in our DFT code, 10 runs (365 atoms): 509 to 1,015 s each on 16 vCPUs (AMD EPYC, Intel Xeon)."]}